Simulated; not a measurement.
{"material": "amorphous Ga₀.₇In₀.₃O₁.₀₉N₀.₂₇ on GaN", "family": "amorphous insulators on GaN and silicon carbide", "design": {"channel": "GaN", "host": "Ga", "guest": "In", "share": 0.3, "nitrogen": 0.2}, "what": "one periodic stack of amorphous Ga₀.₇In₀.₃O₁.₀₉N₀.₂₇ and GaN(0001), with two interfaces", "formula": "Ga160In17H18N137O69", "method": "Quenched from the melt with the learned potential PET-MAD, and partly relaxed in r²SCAN with the channel's inner planes held. The barriers use this stack's line-up, HSE06 edges for the channel, and dielectric-dependent PBE0 edges for the vibrating glass. The channel is two mirrored halves, whose backs are capped with hydrogen and face each other across a gap.", "check_against_measurements": {"summary": "Barriers for holes were compared with 18 photoemission values from three groups, mostly of simple oxides on GaN. A change of insulator within one group's values was 0.63 eV off, against 1.03 eV for predicting no change, but among the metal oxides alone it was hardly better than predicting no change. Barriers for electrons failed the same check (1.6 eV off, no better than no change), and oxynitrides, the interface's own dipole and the other properties are unchecked.", "properties": {"barrier for holes": {"bar": "missed, with an error in a change of 0.63 eV, where 0.5 was allowed and predicting no change gives 1.03", "least_change_taken_as_resolved": "0.65 eV"}}, "failed": {"barrier for electrons": "an error in a change of 1.63 eV, against a bar of 0.50 and 1.60 for predicting no change"}}, "known_limit": "Against 12 measured cases on GaN and SiC, ten of this method's conduction edges were within about 0.8 eV, as often high as low. MgO's was about 3 eV too low, and that of an oxide of Al and Ti 1.5 eV too high. So a change in the barrier for electrons between insulators was no better than predicting none.", "caveats": ["By our own rule, a cell is partly crystallised if its cations' strongest Bragg peak is over half a perfect crystal's. Glassy ones have 0.15 to 0.4 of it, and some lie between.", "The hybrid's gaps of these glasses can miss those of real films by about 2 eV either way. Silica's is 9.9 eV against a measured 8.9 (Afanas'ev and Stesmans, 2000), and MgO's barriers on GaN are 2.3 eV for holes and 0.1 for electrons, against a measured 1.2 and 2.8 (Supardan and colleagues, 2019)."], "against_photoemission": "This very pair wasn't compared. In the check's Ga₂O₃ on GaN, the insulator's conduction edge over the channel's valence edge is 0.38 eV below one group's measured value, and the barrier for holes is within 0.1 eV of one group's measured value. Nitrogen moves the valence edge, and this design may miss by another amount.", "quench_ps": 13.8, "partly_crystallised": false, "strongest_bragg_peak_of_the_cations": 0.194, "barriers_ev": {"electrons": -0.638, "holes": 0.152}, "r2scan_gap_at_one_k_point_ev": 0.849, "largest_force_left_ev_angstrom": 0.038, "structure_from_learned_potential": {"lattice_angstrom": [[9.567, 5.524, 0.0], [-9.567, 5.524, 0.0], [0.0, 0.0, 49.213]], "sites_fractional": [["Ga", 0.9997, 0.4976, 0.5693], ["Ga", 0.1622, 0.8297, 0.5696], ["Ga", 0.9961, 0.0015, 0.5691], ["Ga", 0.1678, 0.3354, 0.5716], ["Ga", 0.335, 0.666, 0.5708], ["Ga", 0.3301, 0.1651, 0.5689], ["Ga", 0.5005, 0.4983, 0.5716], ["Ga", 0.6651, 0.8294, 0.5698], ["Ga", 0.4991, 0.997, 0.5687], ["Ga", 0.6627, 0.3284, 0.5717], ["Ga", 0.8323, 0.6644, 0.5697], ["Ga", 0.8297, 0.1636, 0.5719], ["N", 0.1676, 0.6638, 0.557], ["N", 0.3321, 0.9983, 0.5569], ["N", 0.1657, 0.1686, 0.5568], ["N", 0.3355, 0.5003, 0.558], ["N", 0.4984, 0.8301, 0.5567], ["N", 0.499, 0.3327, 0.5575], ["N", 0.6644, 0.6632, 0.5573], ["N", 0.8283, 0.9987, 0.557], ["N", 0.6657, 0.1648, 0.5573], ["N", 0.8309, 0.4953, 0.5573], ["N", 0.9969, 0.8335, 0.5568], ["N", 0.9974, 0.3286, 0.5576], ["Ga", 0.1671, 0.6662, 0.5174], ["Ga", 0.3332, 0.9998, 0.5172], ["Ga", 0.1666, 0.1674, 0.5174], ["Ga", 0.3338, 0.4999, 0.518], ["Ga", 0.4996, 0.8325, 0.5172], ["Ga", 0.5005, 0.3338, 0.5177], ["Ga", 0.6661, 0.666, 0.5176], ["Ga", 0.8325, 0.0003, 0.5175], ["Ga", 0.6674, 0.1671, 0.5177], ["Ga", 0.8328, 0.4989, 0.5177], ["Ga", 0.9995, 0.8334, 0.5173], ["Ga", 0.9996, 0.3321, 0.5179], ["N", 0.0, 0.5, 0.5043], ["N", 0.1667, 0.8333, 0.5043], ["N", 0.0, 0.0, 0.5043], ["N", 0.1667, 0.3333, 0.5043], ["N", 0.3333, 0.6667, 0.5043], ["N", 0.3333, 0.1667, 0.5043], ["N", 0.5, 0.5, 0.5043], ["N", 0.6667, 0.8333, 0.5043], ["N", 0.5, 0.0, 0.5043], ["N", 0.6667, 0.3333, 0.5043], ["N", 0.8333, 0.6667, 0.5043], ["N", 0.8333, 0.1667, 0.5043], ["Ga", 0.0, 0.5, 0.4646], ["Ga", 0.1667, 0.8333, 0.4646], ["Ga", 0.0, 0.0, 0.4646], ["Ga", 0.1667, 0.3333, 0.4646], ["Ga", 0.3333, 0.6667, 0.4646], ["Ga", 0.3333, 0.1667, 0.4646], ["Ga", 0.5, 0.5, 0.4646], ["Ga", 0.6667, 0.8333, 0.4646], ["Ga", 0.5, 0.0, 0.4646], ["Ga", 0.6667, 0.3333, 0.4646], ["Ga", 0.8333, 0.6667, 0.4646], ["Ga", 0.8333, 0.1667, 0.4646], ["N", 0.1667, 0.6667, 0.4516], ["N", 0.3333, 1.0, 0.4516], ["N", 0.1667, 0.1667, 0.4516], ["N", 0.3333, 0.5, 0.4516], ["N", 0.5, 0.8333, 0.4516], ["N", 0.5, 0.3333, 0.4516], ["N", 0.6667, 0.6667, 0.4516], ["N", 0.8333, 1.0, 0.4516], ["N", 0.6667, 0.1667, 0.4516], ["N", 0.8333, 0.5, 0.4516], ["N", 0.0, 0.8333, 0.4516], ["N", 1.0, 0.3333, 0.4516], ["Ga", 0.1667, 0.6667, 0.4118], ["Ga", 0.3333, 1.0, 0.4118], ["Ga", 0.1667, 0.1667, 0.4118], ["Ga", 0.3333, 0.5, 0.4118], ["Ga", 0.5, 0.8333, 0.4118], ["Ga", 0.5, 0.3333, 0.4118], ["Ga", 0.6667, 0.6667, 0.4118], ["Ga", 0.8333, 1.0, 0.4118], ["Ga", 0.6667, 0.1667, 0.4118], ["Ga", 0.8333, 0.5, 0.4118], ["Ga", 0.0, 0.8333, 0.4118], ["Ga", 1.0, 0.3333, 0.4118], ["N", 0.0, 0.5, 0.3988], ["N", 0.1667, 0.8333, 0.3988], ["N", 0.0, 0.0, 0.3988], ["N", 0.1667, 0.3333, 0.3988], ["N", 0.3333, 0.6667, 0.3988], ["N", 0.3333, 0.1667, 0.3988], ["N", 0.5, 0.5, 0.3988], ["N", 0.6667, 0.8333, 0.3988], ["N", 0.5, 0.0, 0.3988], ["N", 0.6667, 0.3333, 0.3988], ["N", 0.8333, 0.6667, 0.3988], ["N", 0.8333, 0.1667, 0.3988], ["Ga", 0.0, 0.5, 0.359], ["Ga", 0.1667, 0.8333, 0.359], ["Ga", 0.0, 0.0, 0.359], ["Ga", 0.1667, 0.3333, 0.359], ["Ga", 0.3333, 0.6667, 0.359], ["Ga", 0.3333, 0.1667, 0.359], ["Ga", 0.5, 0.5, 0.359], ["Ga", 0.6667, 0.8333, 0.359], ["Ga", 0.5, 0.0, 0.359], ["Ga", 0.6667, 0.3333, 0.359], ["Ga", 0.8333, 0.6667, 0.359], ["Ga", 0.8333, 0.1667, 0.359], ["N", 0.1667, 0.6667, 0.346], ["N", 0.3333, 1.0, 0.346], ["N", 0.1667, 0.1667, 0.346], ["N", 0.3333, 0.5, 0.346], ["N", 0.5, 0.8333, 0.346], ["N", 0.5, 0.3333, 0.346], ["N", 0.6667, 0.6667, 0.346], ["N", 0.8333, 1.0, 0.346], ["N", 0.6667, 0.1667, 0.346], ["N", 0.8333, 0.5, 0.346], ["N", 0.0, 0.8333, 0.346], ["N", 1.0, 0.3333, 0.346], ["H", 0.3333, 1.0, 0.3253], ["H", 0.1667, 0.1667, 0.3253], ["H", 0.3333, 0.5, 0.3253], ["H", 0.5, 0.8333, 0.3253], ["H", 0.6667, 0.6667, 0.3253], ["H", 0.6667, 0.1667, 0.3253], ["H", 0.8333, 0.5, 0.3253], ["H", 0.0, 0.8333, 0.3253], ["H", 1.0, 0.3333, 0.3253], ["Ga", 0.9998, 0.4955, 1.0], ["Ga", 0.1694, 0.8325, 0.9982], ["Ga", 0.0022, 0.9991, 0.0002], ["Ga", 0.1675, 0.3274, 0.0001], ["Ga", 0.3363, 0.6647, 1.0], ["Ga", 0.3328, 0.1623, 0.0035], ["Ga", 0.5044, 0.4991, 0.0012], ["Ga", 0.6721, 0.8334, 0.0003], ["Ga", 0.5012, 0.9974, 0.0024], ["Ga", 0.6644, 0.3277, 0.9992], ["Ga", 0.8343, 0.6627, 0.0006], ["Ga", 0.8346, 0.1608, 0.9998], ["N", 0.168, 0.6634, 0.0121], ["N", 0.3328, 0.9938, 0.0141], ["N", 0.1665, 0.1634, 0.0143], ["N", 0.3345, 0.4971, 0.0126], ["N", 0.503, 0.8303, 0.0132], ["N", 0.5016, 0.3313, 0.0137], ["N", 0.6703, 0.6672, 0.0133], ["N", 0.8358, 0.9981, 0.0136], ["N", 0.6699, 0.1651, 0.0131], ["N", 0.8318, 0.4939, 0.0131], ["N", 0.0014, 0.8312, 0.0124], ["N", 0.001, 0.3296, 0.0123], ["Ga", 0.1669, 0.6666, 0.0521], ["Ga", 0.3325, 0.9981, 0.0533], ["Ga", 0.166, 0.1663, 0.0534], ["Ga", 0.3333, 0.4997, 0.0525], ["Ga", 0.5005, 0.8325, 0.0529], ["Ga", 0.501, 0.3335, 0.0532], ["Ga", 0.6676, 0.6673, 0.0529], ["Ga", 0.8338, 1.0, 0.0529], ["Ga", 0.6677, 0.1673, 0.0528], ["Ga", 0.833, 0.499, 0.0526], ["Ga", 0.0007, 0.8333, 0.0523], ["Ga", 0.0002, 0.333, 0.0524], ["N", 0.0, 0.5, 0.0658], ["N", 0.1667, 0.8333, 0.0658], ["N", 0.0, 0.0, 0.0658], ["N", 0.1667, 0.3333, 0.0658], ["N", 0.3333, 0.6667, 0.0658], ["N", 0.3333, 0.1667, 0.0658], ["N", 0.5, 0.5, 0.0658], ["N", 0.6667, 0.8333, 0.0658], ["N", 0.5, 0.0, 0.0658], ["N", 0.6667, 0.3333, 0.0658], ["N", 0.8333, 0.6667, 0.0658], ["N", 0.8333, 0.1667, 0.0658], ["Ga", 0.0, 0.5, 0.1055], ["Ga", 0.1667, 0.8333, 0.1055], ["Ga", 0.0, 0.0, 0.1055], ["Ga", 0.1667, 0.3333, 0.1055], ["Ga", 0.3333, 0.6667, 0.1055], ["Ga", 0.3333, 0.1667, 0.1055], ["Ga", 0.5, 0.5, 0.1055], ["Ga", 0.6667, 0.8333, 0.1055], ["Ga", 0.5, 0.0, 0.1055], ["Ga", 0.6667, 0.3333, 0.1055], ["Ga", 0.8333, 0.6667, 0.1055], ["Ga", 0.8333, 0.1667, 0.1055], ["N", 0.1667, 0.6667, 0.1186], ["N", 0.3333, 1.0, 0.1186], ["N", 0.1667, 0.1667, 0.1186], ["N", 0.3333, 0.5, 0.1186], ["N", 0.5, 0.8333, 0.1186], ["N", 0.5, 0.3333, 0.1186], ["N", 0.6667, 0.6667, 0.1186], ["N", 0.8333, 1.0, 0.1186], ["N", 0.6667, 0.1667, 0.1186], ["N", 0.8333, 0.5, 0.1186], ["N", 0.0, 0.8333, 0.1186], ["N", 1.0, 0.3333, 0.1186], ["Ga", 0.1667, 0.6667, 0.1583], ["Ga", 0.3333, 1.0, 0.1583], ["Ga", 0.1667, 0.1667, 0.1583], ["Ga", 0.3333, 0.5, 0.1583], ["Ga", 0.5, 0.8333, 0.1583], ["Ga", 0.5, 0.3333, 0.1583], ["Ga", 0.6667, 0.6667, 0.1583], ["Ga", 0.8333, 1.0, 0.1583], ["Ga", 0.6667, 0.1667, 0.1583], ["Ga", 0.8333, 0.5, 0.1583], ["Ga", 0.0, 0.8333, 0.1583], ["Ga", 1.0, 0.3333, 0.1583], ["N", 0.0, 0.5, 0.1713], ["N", 0.1667, 0.8333, 0.1713], ["N", 0.0, 0.0, 0.1713], ["N", 0.1667, 0.3333, 0.1713], ["N", 0.3333, 0.6667, 0.1713], ["N", 0.3333, 0.1667, 0.1713], ["N", 0.5, 0.5, 0.1713], ["N", 0.6667, 0.8333, 0.1713], ["N", 0.5, 0.0, 0.1713], ["N", 0.6667, 0.3333, 0.1713], ["N", 0.8333, 0.6667, 0.1713], ["N", 0.8333, 0.1667, 0.1713], ["Ga", 0.0, 0.5, 0.2111], ["Ga", 0.1667, 0.8333, 0.2111], ["Ga", 0.0, 0.0, 0.2111], ["Ga", 0.1667, 0.3333, 0.2111], ["Ga", 0.3333, 0.6667, 0.2111], ["Ga", 0.3333, 0.1667, 0.2111], ["Ga", 0.5, 0.5, 0.2111], ["Ga", 0.6667, 0.8333, 0.2111], ["Ga", 0.5, 0.0, 0.2111], ["Ga", 0.6667, 0.3333, 0.2111], ["Ga", 0.8333, 0.6667, 0.2111], ["Ga", 0.8333, 0.1667, 0.2111], ["N", 0.1667, 0.6667, 0.2241], ["N", 0.3333, 1.0, 0.2241], ["N", 0.1667, 0.1667, 0.2241], ["N", 0.3333, 0.5, 0.2241], ["N", 0.5, 0.8333, 0.2241], ["N", 0.5, 0.3333, 0.2241], ["N", 0.6667, 0.6667, 0.2241], ["N", 0.8333, 1.0, 0.2241], ["N", 0.6667, 0.1667, 0.2241], ["N", 0.8333, 0.5, 0.2241], ["N", 0.0, 0.8333, 0.2241], ["N", 1.0, 0.3333, 0.2241], ["H", 0.3333, 1.0, 0.2448], ["H", 0.1667, 0.1667, 0.2448], ["H", 0.3333, 0.5, 0.2448], ["H", 0.5, 0.8333, 0.2448], ["H", 0.6667, 0.6667, 0.2448], ["H", 0.6667, 0.1667, 0.2448], ["H", 0.8333, 0.5, 0.2448], ["H", 0.0, 0.8333, 0.2448], ["H", 1.0, 0.3333, 0.2448], ["Ga", 0.4731, 0.1425, 0.9487], ["O", 0.1194, 0.1541, 0.6511], ["N", 0.2815, 0.5469, 0.8422], ["O", 0.5339, 0.8674, 0.9134], ["O", 0.3423, 0.6746, 0.6102], ["In", 0.1792, 0.8863, 0.9038], ["N", 0.7076, 0.577, 0.7568], ["O", 0.9875, 0.3426, 0.6512], ["N", 0.9331, 0.211, 0.77], ["O", 0.586, 0.8884, 0.6561], ["In", 0.325, 0.3288, 0.6341], ["Ga", 0.4876, 0.9897, 0.8959], ["Ga", 0.8361, 0.7844, 0.6733], ["O", 0.2206, 0.8469, 0.6943], ["O", 0.5197, 0.0566, 0.6996], ["N", 0.1695, 0.348, 0.6103], ["O", 0.7075, 0.4098, 0.7099], ["O", 0.9618, 0.4344, 0.8026], ["Ga", 0.6176, 0.3138, 0.8108], ["O", 0.1693, 0.2917, 0.8168], ["Ga", 0.0378, 0.0594, 0.8888], ["N", 0.4653, 0.3348, 0.7971], ["O", 0.8412, 0.3554, 0.9029], ["O", 0.7464, 0.4994, 0.8129], ["In", 0.1645, 0.6142, 0.7503], ["O", 0.5095, 0.4977, 0.6107], ["O", 0.2608, 0.6022, 0.7104], ["Ga", 0.7171, 0.9496, 0.8816], ["O", 0.9962, 0.0259, 0.6061], ["O", 0.2166, 0.722, 0.7882], ["Ga", 0.6251, 0.0332, 0.8238], ["In", 0.9929, 0.6615, 0.6316], ["O", 0.6597, 0.0896, 0.8806], ["In", 0.5263, 0.6782, 0.637], ["Ga", 0.8501, 0.5286, 0.8946], ["N", 0.6429, 0.3116, 0.9596], ["In", 0.3492, 0.0569, 0.6822], ["N", 0.8769, 0.7426, 0.709], ["O", 0.119, 0.7036, 0.8404], ["In", 0.4283, 0.4709, 0.8255], ["O", 0.8602, 0.8431, 0.7731], ["Ga", 0.9991, 0.6602, 0.9489], ["O", 0.3279, 0.5162, 0.9025], ["O", 0.3512, 0.3085, 0.9245], ["O", 0.985, 0.4921, 0.9617], ["Ga", 0.6243, 0.2192, 0.7176], ["Ga", 0.7556, 0.6575, 0.7927], ["In", 0.2546, 0.1823, 0.7949], ["Ga", 0.8362, 0.3406, 0.6262], ["N", 0.4505, 0.2659, 0.6593], ["O", 0.0114, 0.6763, 0.9115], ["O", 0.8253, 0.6498, 0.6067], ["Ga", 0.0889, 0.8564, 0.8371], ["O", 0.1936, 0.1985, 0.7557], ["Ga", 0.1662, 0.4983, 0.6299], ["O", 0.4051, 0.0659, 0.9156], ["O", 0.0018, 0.8277, 0.6555], ["Ga", 0.7958, 0.277, 0.8659], ["N", 0.8221, 0.1597, 0.6129], ["O", 0.0772, 0.9294, 0.8692], ["Ga", 0.346, 0.3584, 0.8893], ["N", 0.1583, 0.8226, 0.6074], ["Ga", 0.0802, 0.8608, 0.7129], ["N", 0.8662, 0.0085, 0.9054], ["Ga", 0.2703, 0.6979, 0.8218], ["In", 0.3522, 0.4898, 0.9428], ["O", 0.6568, 0.8306, 0.6073], ["Ga", 0.068, 0.3472, 0.7952], ["In", 0.3788, 0.6861, 0.878], ["O", 0.8302, 0.6367, 0.9631], ["O", 0.186, 0.4469, 0.7653], ["O", 0.3256, 0.1636, 0.6072], ["O", 0.8221, 0.4777, 0.6483], ["Ga", 0.6085, 0.7931, 0.8343], ["O", 0.7436, 0.9765, 0.8415], ["Ga", 0.8498, 0.3306, 0.7701], ["Ga", 0.6848, 0.5045, 0.6268], ["O", 0.3219, 0.1357, 0.9666], ["O", 0.6493, 0.2051, 0.8351], ["N", 0.1776, 0.0616, 0.7051], ["Ga", 0.4824, 0.1757, 0.6272], ["In", 0.8233, 0.3081, 0.9424], ["O", 0.4972, 0.9945, 0.9645], ["Ga", 0.5159, 0.8479, 0.9496], ["O", 0.8536, 0.4749, 0.8596], ["N", 0.0918, 0.288, 0.7054], ["In", 0.7776, 0.9925, 0.7657], ["N", 0.6848, 0.8682, 0.7317], ["Ga", 0.1289, 0.3546, 0.8517], ["O", 0.9942, 0.5575, 0.6944], ["Ga", 0.3201, 0.8325, 0.6232], ["In", 0.5766, 0.4444, 0.6839], ["Ga", 0.1805, 0.6733, 0.6865], ["O", 0.8377, 0.152, 0.9615], ["O", 0.9382, 0.4563, 0.7429], ["O", 0.0086, 0.0302, 0.9632], ["O", 0.4517, 0.3855, 0.8603], ["In", 0.1344, 0.9833, 0.6273], ["O", 0.1886, 0.6624, 0.6492], ["In", 0.671, 0.9676, 0.6966], ["Ga", 0.306, 0.2194, 0.7257], ["O", 0.8671, 0.9738, 0.6796], ["Ga", 0.576, 0.3887, 0.761], ["O", 0.9433, 0.2722, 0.8515], ["O", 0.3745, 0.6751, 0.9624], ["O", 0.6698, 0.2883, 0.7745], ["O", 0.5931, 0.7591, 0.8715], ["Ga", 0.2715, 0.4525, 0.6951], ["N", 0.6531, 0.3178, 0.6108], ["O", 0.502, 0.9833, 0.6071], ["O", 0.1584, 0.2432, 0.8767], ["O", 0.1348, 0.0362, 0.9174], ["O", 0.0025, 0.49, 0.6076], ["O", 0.1786, 0.9801, 0.8079], ["Ga", 0.0041, 0.1856, 0.6246], ["O", 0.3532, 0.9949, 0.6433], ["O", 0.1876, 0.3191, 0.9629], ["N", 0.0702, 0.7407, 0.7422], ["Ga", 0.7602, 0.7516, 0.7373], ["O", 0.395, 0.4013, 0.7099], ["O", 0.5297, 0.5161, 0.9637], ["O", 0.4596, 0.8382, 0.8326], ["O", 0.4731, 0.2333, 0.7377], ["Ga", 0.0526, 0.1112, 0.6867], ["Ga", 0.852, 0.0028, 0.9433], ["O", 0.6343, 0.0053, 0.789], ["O", 0.7018, 0.5235, 0.9107], ["O", 0.6849, 0.8646, 0.9623], ["Ga", 0.9294, 0.5554, 0.8259], ["Ga", 0.6624, 0.9856, 0.6234], ["O", 0.1532, 0.813, 0.9612], ["Ga", 0.884, 0.577, 0.7238], ["O", 0.7768, 0.1879, 0.7135], ["O", 0.9392, 0.7345, 0.8139], ["Ga", 0.0823, 0.2782, 0.744], ["In", 0.9392, 0.3506, 0.6925], ["O", 0.6088, 0.6627, 0.8126], ["O", 0.319, 0.8417, 0.8833], ["Ga", 0.1968, 0.1641, 0.9456], ["Ga", 0.6628, 0.4893, 0.9459], ["O", 0.3202, 0.5007, 0.6581], ["In", 0.0715, 0.8215, 0.7788], ["N", 0.6652, 0.6253, 0.6585]]}, "structure_after_r2scan": {"lattice_angstrom": [[9.567, 5.524, 0.0], [-9.567, 5.524, 0.0], [0.0, 0.0, 49.213]], "sites_fractional": [["Ga", 0.9981, 0.4993, 0.5695], ["Ga", 0.1605, 0.8315, 0.5697], ["Ga", 0.9949, 0.0033, 0.5689], ["Ga", 0.1656, 0.3373, 0.5717], ["Ga", 0.3338, 0.6682, 0.5712], ["Ga", 0.3287, 0.1672, 0.5689], ["Ga", 0.4988, 0.5, 0.5715], ["Ga", 0.664, 0.8314, 0.5698], ["Ga", 0.4971, 0.9981, 0.5686], ["Ga", 0.661, 0.3298, 0.5716], ["Ga", 0.8304, 0.6655, 0.5695], ["Ga", 0.8283, 0.1656, 0.5718], ["N", 0.1663, 0.6655, 0.5572], ["N", 0.3305, 0.0001, 0.5569], ["N", 0.1646, 0.1707, 0.5567], ["N", 0.3339, 0.5022, 0.5581], ["N", 0.497, 0.8314, 0.5566], ["N", 0.4977, 0.3345, 0.5574], ["N", 0.6629, 0.665, 0.5572], ["N", 0.8271, 0.0006, 0.5569], ["N", 0.6641, 0.166, 0.5573], ["N", 0.8296, 0.4966, 0.5572], ["N", 0.9952, 0.8348, 0.5568], ["N", 0.9959, 0.3305, 0.5576], ["Ga", 0.1671, 0.6664, 0.5176], ["Ga", 0.333, 0.0001, 0.5173], ["Ga", 0.1666, 0.1679, 0.5174], ["Ga", 0.3335, 0.5003, 0.5181], ["Ga", 0.4994, 0.8326, 0.5173], ["Ga", 0.5004, 0.3341, 0.5177], ["Ga", 0.6659, 0.6662, 0.5176], ["Ga", 0.8322, 0.0005, 0.5175], ["Ga", 0.6672, 0.1672, 0.5177], ["Ga", 0.8326, 0.4991, 0.5177], ["Ga", 0.9993, 0.8335, 0.5173], ["Ga", 0.9994, 0.3324, 0.5179], ["N", 0.0, 0.5, 0.5043], ["N", 0.1667, 0.8333, 0.5043], ["N", 0.0, 0.0, 0.5043], ["N", 0.1667, 0.3333, 0.5043], ["N", 0.3333, 0.6667, 0.5043], ["N", 0.3333, 0.1667, 0.5043], ["N", 0.5, 0.5, 0.5043], ["N", 0.6667, 0.8333, 0.5043], ["N", 0.5, 0.0, 0.5043], ["N", 0.6667, 0.3333, 0.5043], ["N", 0.8333, 0.6667, 0.5043], ["N", 0.8333, 0.1667, 0.5043], ["Ga", 0.0, 0.5, 0.4646], ["Ga", 0.1667, 0.8333, 0.4646], ["Ga", 0.0, 0.0, 0.4646], ["Ga", 0.1667, 0.3333, 0.4646], ["Ga", 0.3333, 0.6667, 0.4646], ["Ga", 0.3333, 0.1667, 0.4646], ["Ga", 0.5, 0.5, 0.4646], ["Ga", 0.6667, 0.8333, 0.4646], ["Ga", 0.5, 0.0, 0.4646], ["Ga", 0.6667, 0.3333, 0.4646], ["Ga", 0.8333, 0.6667, 0.4646], ["Ga", 0.8333, 0.1667, 0.4646], ["N", 0.1667, 0.6667, 0.4516], ["N", 0.3333, 1.0, 0.4516], ["N", 0.1667, 0.1667, 0.4516], ["N", 0.3333, 0.5, 0.4516], ["N", 0.5, 0.8333, 0.4516], ["N", 0.5, 0.3333, 0.4516], ["N", 0.6667, 0.6667, 0.4516], ["N", 0.8333, 1.0, 0.4516], ["N", 0.6667, 0.1667, 0.4516], ["N", 0.8333, 0.5, 0.4516], ["N", 0.0, 0.8333, 0.4516], ["N", 1.0, 0.3333, 0.4516], ["Ga", 0.1667, 0.6667, 0.4118], ["Ga", 0.3333, 1.0, 0.4118], ["Ga", 0.1667, 0.1667, 0.4118], ["Ga", 0.3333, 0.5, 0.4118], ["Ga", 0.5, 0.8333, 0.4118], ["Ga", 0.5, 0.3333, 0.4118], ["Ga", 0.6667, 0.6667, 0.4118], ["Ga", 0.8333, 1.0, 0.4118], ["Ga", 0.6667, 0.1667, 0.4118], ["Ga", 0.8333, 0.5, 0.4118], ["Ga", 0.0, 0.8333, 0.4118], ["Ga", 1.0, 0.3333, 0.4118], ["N", 0.0, 0.5, 0.3988], ["N", 0.1667, 0.8333, 0.3988], ["N", 0.0, 0.0, 0.3988], ["N", 0.1667, 0.3333, 0.3988], ["N", 0.3333, 0.6667, 0.3988], ["N", 0.3333, 0.1667, 0.3988], ["N", 0.5, 0.5, 0.3988], ["N", 0.6667, 0.8333, 0.3988], ["N", 0.5, 0.0, 0.3988], ["N", 0.6667, 0.3333, 0.3988], ["N", 0.8333, 0.6667, 0.3988], ["N", 0.8333, 0.1667, 0.3988], ["Ga", 0.0, 0.5, 0.359], ["Ga", 0.1667, 0.8333, 0.359], ["Ga", 0.0, 0.0, 0.359], ["Ga", 0.1667, 0.3333, 0.359], ["Ga", 0.3333, 0.6667, 0.359], ["Ga", 0.3333, 0.1667, 0.359], ["Ga", 0.5, 0.5, 0.359], ["Ga", 0.6667, 0.8333, 0.359], ["Ga", 0.5, 0.0, 0.359], ["Ga", 0.6667, 0.3333, 0.359], ["Ga", 0.8333, 0.6667, 0.359], ["Ga", 0.8333, 0.1667, 0.359], ["N", 0.1667, 0.6667, 0.346], ["N", 0.3333, 1.0, 0.346], ["N", 0.1667, 0.1667, 0.346], ["N", 0.3333, 0.5, 0.346], ["N", 0.5, 0.8333, 0.346], ["N", 0.5, 0.3333, 0.346], ["N", 0.6667, 0.6667, 0.346], ["N", 0.8333, 1.0, 0.346], ["N", 0.6667, 0.1667, 0.346], ["N", 0.8333, 0.5, 0.346], ["N", 0.0, 0.8333, 0.346], ["N", 1.0, 0.3333, 0.346], ["H", 0.3333, 1.0, 0.3253], ["H", 0.1667, 0.1667, 0.3253], ["H", 0.3333, 0.5, 0.3253], ["H", 0.5, 0.8333, 0.3253], ["H", 0.6667, 0.6667, 0.3253], ["H", 0.6667, 0.1667, 0.3253], ["H", 0.8333, 0.5, 0.3253], ["H", 0.0, 0.8333, 0.3253], ["H", 1.0, 0.3333, 0.3253], ["Ga", 0.0015, 0.4994, 0.9996], ["Ga", 0.1711, 0.836, 0.9982], ["Ga", 0.0035, 0.0025, 0.9997], ["Ga", 0.169, 0.3308, 0.9999], ["Ga", 0.338, 0.6683, 0.9998], ["Ga", 0.3342, 0.1656, 0.0033], ["Ga", 0.5058, 0.5023, 0.0009], ["Ga", 0.6737, 0.8368, 0.9997], ["Ga", 0.5027, 0.001, 0.0019], ["Ga", 0.6664, 0.3315, 0.9989], ["Ga", 0.836, 0.6662, 0.0005], ["Ga", 0.8359, 0.1643, 0.9993], ["N", 0.1697, 0.6666, 0.012], ["N", 0.3347, 0.9973, 0.014], ["N", 0.1678, 0.1664, 0.0141], ["N", 0.3362, 0.5005, 0.0125], ["N", 0.505, 0.8341, 0.0129], ["N", 0.5032, 0.3345, 0.0136], ["N", 0.6719, 0.6707, 0.0131], ["N", 0.8371, 0.0013, 0.0133], ["N", 0.6714, 0.1684, 0.0129], ["N", 0.8336, 0.4973, 0.013], ["N", 0.003, 0.8348, 0.0123], ["N", 0.0023, 0.333, 0.0121], ["Ga", 0.167, 0.6669, 0.0521], ["Ga", 0.3327, 0.9986, 0.0532], ["Ga", 0.1661, 0.1665, 0.0532], ["Ga", 0.3335, 0.5, 0.0525], ["Ga", 0.5008, 0.8332, 0.0528], ["Ga", 0.5012, 0.3339, 0.0531], ["Ga", 0.6678, 0.6678, 0.0528], ["Ga", 0.8339, 0.0003, 0.0527], ["Ga", 0.6679, 0.1677, 0.0526], ["Ga", 0.8331, 0.4993, 0.0525], ["Ga", 0.0007, 0.8339, 0.0522], ["Ga", 0.0002, 0.3334, 0.0523], ["N", 0.0, 0.5, 0.0658], ["N", 0.1667, 0.8333, 0.0658], ["N", 0.0, 0.0, 0.0658], ["N", 0.1667, 0.3333, 0.0658], ["N", 0.3333, 0.6667, 0.0658], ["N", 0.3333, 0.1667, 0.0658], ["N", 0.5, 0.5, 0.0658], ["N", 0.6667, 0.8333, 0.0658], ["N", 0.5, 0.0, 0.0658], ["N", 0.6667, 0.3333, 0.0658], ["N", 0.8333, 0.6667, 0.0658], ["N", 0.8333, 0.1667, 0.0658], ["Ga", 0.0, 0.5, 0.1055], ["Ga", 0.1667, 0.8333, 0.1055], ["Ga", 0.0, 0.0, 0.1055], ["Ga", 0.1667, 0.3333, 0.1055], ["Ga", 0.3333, 0.6667, 0.1055], ["Ga", 0.3333, 0.1667, 0.1055], ["Ga", 0.5, 0.5, 0.1055], ["Ga", 0.6667, 0.8333, 0.1055], ["Ga", 0.5, 0.0, 0.1055], ["Ga", 0.6667, 0.3333, 0.1055], ["Ga", 0.8333, 0.6667, 0.1055], ["Ga", 0.8333, 0.1667, 0.1055], ["N", 0.1667, 0.6667, 0.1186], ["N", 0.3333, 1.0, 0.1186], ["N", 0.1667, 0.1667, 0.1186], ["N", 0.3333, 0.5, 0.1186], ["N", 0.5, 0.8333, 0.1186], ["N", 0.5, 0.3333, 0.1186], ["N", 0.6667, 0.6667, 0.1186], ["N", 0.8333, 1.0, 0.1186], ["N", 0.6667, 0.1667, 0.1186], ["N", 0.8333, 0.5, 0.1186], ["N", 0.0, 0.8333, 0.1186], ["N", 1.0, 0.3333, 0.1186], ["Ga", 0.1667, 0.6667, 0.1583], ["Ga", 0.3333, 1.0, 0.1583], ["Ga", 0.1667, 0.1667, 0.1583], ["Ga", 0.3333, 0.5, 0.1583], ["Ga", 0.5, 0.8333, 0.1583], ["Ga", 0.5, 0.3333, 0.1583], ["Ga", 0.6667, 0.6667, 0.1583], ["Ga", 0.8333, 1.0, 0.1583], ["Ga", 0.6667, 0.1667, 0.1583], ["Ga", 0.8333, 0.5, 0.1583], ["Ga", 0.0, 0.8333, 0.1583], ["Ga", 1.0, 0.3333, 0.1583], ["N", 0.0, 0.5, 0.1713], ["N", 0.1667, 0.8333, 0.1713], ["N", 0.0, 0.0, 0.1713], ["N", 0.1667, 0.3333, 0.1713], ["N", 0.3333, 0.6667, 0.1713], ["N", 0.3333, 0.1667, 0.1713], ["N", 0.5, 0.5, 0.1713], ["N", 0.6667, 0.8333, 0.1713], ["N", 0.5, 0.0, 0.1713], ["N", 0.6667, 0.3333, 0.1713], ["N", 0.8333, 0.6667, 0.1713], ["N", 0.8333, 0.1667, 0.1713], ["Ga", 0.0, 0.5, 0.2111], ["Ga", 0.1667, 0.8333, 0.2111], ["Ga", 0.0, 0.0, 0.2111], ["Ga", 0.1667, 0.3333, 0.2111], ["Ga", 0.3333, 0.6667, 0.2111], ["Ga", 0.3333, 0.1667, 0.2111], ["Ga", 0.5, 0.5, 0.2111], ["Ga", 0.6667, 0.8333, 0.2111], ["Ga", 0.5, 0.0, 0.2111], ["Ga", 0.6667, 0.3333, 0.2111], ["Ga", 0.8333, 0.6667, 0.2111], ["Ga", 0.8333, 0.1667, 0.2111], ["N", 0.1667, 0.6667, 0.2241], ["N", 0.3333, 1.0, 0.2241], ["N", 0.1667, 0.1667, 0.2241], ["N", 0.3333, 0.5, 0.2241], ["N", 0.5, 0.8333, 0.2241], ["N", 0.5, 0.3333, 0.2241], ["N", 0.6667, 0.6667, 0.2241], ["N", 0.8333, 1.0, 0.2241], ["N", 0.6667, 0.1667, 0.2241], ["N", 0.8333, 0.5, 0.2241], ["N", 0.0, 0.8333, 0.2241], ["N", 1.0, 0.3333, 0.2241], ["H", 0.3333, 1.0, 0.2448], ["H", 0.1667, 0.1667, 0.2448], ["H", 0.3333, 0.5, 0.2448], ["H", 0.5, 0.8333, 0.2448], ["H", 0.6667, 0.6667, 0.2448], ["H", 0.6667, 0.1667, 0.2448], ["H", 0.8333, 0.5, 0.2448], ["H", 0.0, 0.8333, 0.2448], ["H", 1.0, 0.3333, 0.2448], ["Ga", 0.4768, 0.1505, 0.9484], ["O", 0.1136, 0.1584, 0.6514], ["N", 0.2867, 0.5615, 0.8427], ["O", 0.531, 0.873, 0.9129], ["O", 0.3392, 0.6783, 0.6104], ["In", 0.1825, 0.8969, 0.903], ["N", 0.7161, 0.5894, 0.7552], ["O", 0.9822, 0.3517, 0.6519], ["N", 0.9221, 0.2195, 0.7702], ["O", 0.5802, 0.8952, 0.6556], ["In", 0.319, 0.3346, 0.6343], ["Ga", 0.4911, 0.001, 0.8956], ["Ga", 0.8319, 0.794, 0.6738], ["O", 0.2119, 0.8574, 0.6934], ["O", 0.5131, 0.0676, 0.6988], ["N", 0.1634, 0.3516, 0.6104], ["O", 0.7024, 0.4182, 0.709], ["O", 0.9619, 0.453, 0.8019], ["Ga", 0.6189, 0.3359, 0.8118], ["O", 0.1644, 0.3033, 0.8168], ["Ga", 0.0428, 0.0721, 0.8888], ["N", 0.4664, 0.3549, 0.7969], ["O", 0.847, 0.369, 0.9025], ["O", 0.7485, 0.5224, 0.8132], ["In", 0.1604, 0.6187, 0.7493], ["O", 0.5057, 0.5023, 0.6105], ["O", 0.253, 0.6097, 0.7099], ["Ga", 0.7253, 0.9677, 0.8801], ["O", 0.9963, 0.0312, 0.6056], ["O", 0.2329, 0.7323, 0.7878], ["Ga", 0.6223, 0.0513, 0.8234], ["In", 0.9882, 0.6663, 0.632], ["O", 0.6637, 0.1032, 0.8804], ["In", 0.5214, 0.6836, 0.6369], ["Ga", 0.8534, 0.5414, 0.8945], ["N", 0.6467, 0.3185, 0.9591], ["In", 0.3419, 0.0677, 0.6821], ["N", 0.875, 0.7582, 0.7098], ["O", 0.1208, 0.7189, 0.8392], ["In", 0.4349, 0.4907, 0.8256], ["O", 0.8334, 0.8574, 0.7729], ["Ga", 0.003, 0.6684, 0.9487], ["O", 0.336, 0.5288, 0.9023], ["O", 0.3534, 0.3174, 0.924], ["O", 0.9883, 0.4992, 0.9613], ["Ga", 0.6175, 0.2288, 0.7172], ["Ga", 0.7638, 0.6804, 0.7913], ["In", 0.2554, 0.2, 0.7955], ["Ga", 0.8332, 0.3452, 0.6266], ["N", 0.4466, 0.2757, 0.659], ["O", 0.0145, 0.6886, 0.9114], ["O", 0.8207, 0.65, 0.6063], ["Ga", 0.0909, 0.8726, 0.8366], ["O", 0.1885, 0.2073, 0.7565], ["Ga", 0.1585, 0.4998, 0.631], ["O", 0.4101, 0.0787, 0.9152], ["O", 0.9921, 0.8327, 0.6545], ["Ga", 0.7993, 0.2934, 0.8654], ["N", 0.8199, 0.1639, 0.6127], ["O", 0.0775, 0.9408, 0.8689], ["Ga", 0.3496, 0.3694, 0.8889], ["N", 0.1551, 0.827, 0.6075], ["Ga", 0.0774, 0.8725, 0.714], ["N", 0.87, 0.0214, 0.9047], ["Ga", 0.275, 0.7106, 0.8228], ["In", 0.3545, 0.4967, 0.9426], ["O", 0.6543, 0.8351, 0.6072], ["Ga", 0.058, 0.3541, 0.7958], ["In", 0.3891, 0.7011, 0.8786], ["O", 0.8332, 0.6431, 0.9628], ["O", 0.177, 0.4523, 0.7654], ["O", 0.3229, 0.17, 0.607], ["O", 0.8166, 0.4823, 0.6483], ["Ga", 0.6131, 0.8121, 0.8329], ["O", 0.7464, 0.9969, 0.8397], ["Ga", 0.8457, 0.344, 0.7702], ["Ga", 0.6803, 0.5085, 0.6271], ["O", 0.3254, 0.1436, 0.9662], ["O", 0.6524, 0.2247, 0.8354], ["N", 0.1732, 0.073, 0.7054], ["Ga", 0.479, 0.1837, 0.6275], ["In", 0.8272, 0.3163, 0.9418], ["O", 0.4998, 0.0011, 0.964], ["Ga", 0.5169, 0.8536, 0.9491], ["O", 0.855, 0.4913, 0.8593], ["N", 0.0828, 0.2962, 0.7058], ["In", 0.757, 0.0026, 0.765], ["N", 0.6646, 0.8729, 0.731], ["Ga", 0.1333, 0.3689, 0.8517], ["O", 0.986, 0.5722, 0.6949], ["Ga", 0.3166, 0.8374, 0.6237], ["In", 0.5701, 0.4543, 0.6843], ["Ga", 0.1716, 0.6831, 0.6866], ["O", 0.8389, 0.1585, 0.961], ["O", 0.9319, 0.4664, 0.7424], ["O", 0.0098, 0.0356, 0.9627], ["O", 0.4529, 0.3959, 0.8596], ["In", 0.1326, 0.9886, 0.6276], ["O", 0.1838, 0.669, 0.6493], ["In", 0.6629, 0.977, 0.6959], ["Ga", 0.3009, 0.2294, 0.7264], ["O", 0.8604, 0.9831, 0.6794], ["Ga", 0.576, 0.4031, 0.7613], ["O", 0.9476, 0.2917, 0.8503], ["O", 0.3764, 0.681, 0.9621], ["O", 0.668, 0.3057, 0.7756], ["O", 0.6027, 0.7775, 0.8702], ["Ga", 0.2628, 0.4584, 0.6953], ["N", 0.6498, 0.3206, 0.6107], ["O", 0.4975, 0.9843, 0.6067], ["O", 0.161, 0.2556, 0.8766], ["O", 0.1387, 0.0464, 0.917], ["O", 0.9978, 0.4938, 0.6076], ["O", 0.1972, 0.0005, 0.809], ["Ga", 0.9997, 0.1871, 0.6246], ["O", 0.3506, 0.0028, 0.6433], ["O", 0.1897, 0.3251, 0.9627], ["N", 0.0723, 0.7536, 0.7431], ["Ga", 0.7555, 0.7697, 0.7374], ["O", 0.3877, 0.4086, 0.7096], ["O", 0.5312, 0.5208, 0.9636], ["O", 0.4628, 0.854, 0.8325], ["O", 0.4706, 0.2467, 0.738], ["Ga", 0.0455, 0.1205, 0.6873], ["Ga", 0.8542, 0.01, 0.9427], ["O", 0.6174, 0.0226, 0.7883], ["O", 0.7024, 0.5313, 0.9106], ["O", 0.6863, 0.8705, 0.9616], ["Ga", 0.9304, 0.5725, 0.8254], ["Ga", 0.6588, 0.9904, 0.6231], ["O", 0.1571, 0.8201, 0.9612], ["Ga", 0.8702, 0.5885, 0.7261], ["O", 0.769, 0.1967, 0.713], ["O", 0.9515, 0.7561, 0.8109], ["Ga", 0.0741, 0.2835, 0.7446], ["In", 0.9334, 0.3659, 0.6938], ["O", 0.6103, 0.6796, 0.8115], ["O", 0.3226, 0.8551, 0.8822], ["Ga", 0.2006, 0.1723, 0.9453], ["Ga", 0.6654, 0.4959, 0.9459], ["O", 0.3114, 0.5045, 0.6581], ["In", 0.1172, 0.838, 0.7803], ["N", 0.6613, 0.6333, 0.6585]]}, "definitions": "The barrier for holes is the channel's valence edge less the insulator's, and that for electrons is the insulator's conduction edge less the channel's. By our own rule, the glass's valence edge passes over one filled level for every 20 anions, which in oxides usually puts it 0.2 to 0.7 eV under the highest, and with nitrogen can put it further. Its conduction edge passes over up to as many empty levels that are spread over fewer than ten atoms.", "run_times": ["r²SCAN and HSE06 on the channel's crystal (4 atoms): 11 s on 16 vCPUs (Intel Xeon).", "melt, quench and vibrations of the glass with PET-MAD, 6 runs (125 atoms): 2,183 to 3,270 s each on 4 vCPUs (AMD EPYC).", "r²SCAN relaxation of the glass in the DFT code, 5 runs (125 atoms): 107 to 531 s each on 16 vCPUs (AMD EPYC, Intel Xeon).", "levels of the glass in the DFT code, once with HSE06 and twice with dielectric-dependent PBE0, 5 runs (125 atoms): 410 to 652 s each on 16 vCPUs (AMD EPYC).", "r²SCAN relaxation of the glass in the DFT code, with no result: 263 s on 16 vCPUs (AMD EPYC).", "melt and quench of the insulator on the channel with PET-MAD, 10 runs (311 atoms): 1,279 to 1,990 s each on 16 vCPUs (AMD EPYC).", "r²SCAN relaxation of the stack in the DFT code, 10 runs (401 atoms): 484 to 831 s each on 16 vCPUs (AMD EPYC, Intel Xeon)."]}